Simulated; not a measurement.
{"material": "In(101) on SrF₂(110) (fluorite structure)", "family": "metal films on oxides and halides", "design": {"metal": "In(101)", "substrate": "SrF2(110)"}, "interface": "In(101) on SrF₂(110) (fluorite structure)", "metal_structure": "body-centred tetragonal", "model": "A clean film on a clean face, at 0 K. It is strained to a common cell with at least six of its atoms to a layer, and never to a smaller one or a multiple of that, even where the two lattices match, so it usually meets the face at many different sites. The work of adhesion is the work to part them, or twice the metal's surface energy if that is less. The contact angle follows from it by the Young–Dupré equation.", "method": "r²SCAN+rVV10 with PAW at 450 eV, in the DFT code. The learned potential PET-MAD searched for the face's reconstruction and the film's placing, and DFT relaxed the lowest that it found, with the ceramic's lower half held and the film's outer layers rigid. There is no dipole correction. Each material's crystal and surface energy, and an insulator's band edges, were calculated once beforehand, and aren't among this design's timed runs.", "check_against_measurements": {"summary": "The work of adhesion was compared with published wetting, mostly read at second hand (Harding 1970, Ogino 1973, Li 1992, Gladkikh 2015, and others). Nearly all is of liquid drops, whose works were divided by 0.78, the median ratio of the liquids' measured tensions to the calculated surface energies. On 46 pairs, changes were 0.73 J/m² off, against 0.84 for predicting none, but changes of substrate alone were no better than predicting none, and Fe, Co and Ni on silica came out about 1 J/m² too low. So the least change is supported only for a change of metal. A single contact angle, fitted to all pairs, does better, at 0.60. Pairs that reacted in the laboratory were left out, though some are allowed here, such as Ti on MgO. The angle was not scored, and the height and the barrier are unchecked. Three pairs that were found later, on Y₂O₃ and BaTiO₃, were missed by 0.4 to 0.6 J/m², and leave those figures nearly as they are. Only 16 of the listed crystals were compared, so the rest are unchecked, as are films of Sb, Bi and compounds.", "properties": {"work of adhesion": {"bar": "missed, with an error in a change of 0.73 J/m² where at most 0.45 was allowed, and 73% of signs right where 80% were needed", "least_change_taken_as_resolved": "0.8 J/m²"}}, "failed": {"a work of adhesion's change between two substrates": "an error in a change of 0.68 J/m², against a bar of 0.45 and 0.60 for predicting no change"}}, "work_of_adhesion_J_per_m2": 0.4, "work_to_part_J_per_m2": 0.4, "work_to_part_before_sides_relax_J_per_m2": 0.57, "work_to_part_by_PET_MAD_J_per_m2": 0.21, "given_back_as_sides_relax_J_per_m2": {"film": 0.13, "ceramic": 0.04}, "contact_angle_degrees": 103, "metal_surface_energy_J_per_m2": 0.52, "ceramic_surface_energy_mean_of_both_faces_J_per_m2": 0.75, "first_layer_above_highest_ceramic_atom_angstrom": 2.91, "first_layer_to_nearest_ceramic_atom": {"In–F": {"least_angstrom": 2.63, "mean_angstrom": 3.42, "film_atoms": 10, "film_atoms_near_the_least": 3, "near_means_within_angstrom": 0.35}, "In–Sr": {"least_angstrom": 3.5, "mean_angstrom": 3.84, "film_atoms": 10, "film_atoms_near_the_least": 4, "near_means_within_angstrom": 0.35}}, "in_the_top_angstrom_of_a_cell_of_the_bare_face": "2 F and 1 Sr", "area_angstrom2": 93.9, "film_principal_strains": [0.0099, -0.0206], "angle_as_laid_between_film_shortest_in_plane_bond_and_face_shortest_repeat_degrees": 0.0, "k_mesh": [5, 2, 1], "electron_barrier_with_HSE06_edges_eV": 3.23, "ceramic_HSE06_gap_on_its_mesh_eV": 9.11, "barrier_range_over_the_middle_atoms_eV": 0.28, "barrier_definition": "The bulk's HSE06 conduction edge, lined up on the electrostatic potential at the slab's middle atoms, less the slab's r²SCAN+rVV10 Fermi level. The range is the span of those atoms' line-ups. That span is between single sites of a thin, relaxed slab, and isn't the mean's error. In 173 test designs the innermost atoms alone moved the mean by at most about 0.25 eV.", "bulk_HSE06_and_r2SCAN_edges_seconds_on_16_CPUs": 8, "structure_relaxed_by_PET_MAD": {"cell_angstrom": [[0.0, 5.763, 0.0], [-16.301, 0.0, 0.0], [0.0, 0.0, 30.471]], "elements": ["F", "F", "F", "F", "Sr", "Sr", "Sr", "Sr", "F", "F", "F", "F", "F", "F", "F", "F", "Sr", "Sr", "Sr", "Sr", "F", "F", "F", "F", "F", "F", "F", "F", "Sr", "Sr", "Sr", "Sr", "F", "F", "F", "F", "F", "F", "F", "F", "Sr", "Sr", "Sr", "Sr", "F", "F", "F", "F", "F", "F", "F", "F", "Sr", "Sr", "Sr", "Sr", "F", "F", "F", "F", "In", "In", "In", "In", "In", "In", "In", "In", "In", "In", "In", "In", "In", "In", "In", "In", "In", "In", "In", "In", "In", "In", "In", "In", "In", "In", "In", "In", "In", "In", "In", "In", "In", "In", "In", "In", "In", "In", "In", "In"], "positions_angstrom": [[-10.188, 4.409, 5.5], [-6.113, 4.409, 5.5], [-2.037, 4.409, 5.5], [-14.263, 4.409, 5.5], [-12.226, 0.003, 5.627], [-8.151, 0.003, 5.627], [-4.076, 0.003, 5.627], [-0.001, 0.003, 5.627], [-10.187, 1.361, 5.502], [-6.112, 1.361, 5.502], [-2.037, 1.361, 5.502], [-14.263, 1.361, 5.502], [-12.226, 1.444, 7.546], [-8.151, 1.444, 7.546], [-4.076, 1.444, 7.546], [-0.001, 1.444, 7.546], [-10.191, 2.885, 7.472], [-6.116, 2.885, 7.472], [-2.04, 2.885, 7.472], [-14.266, 2.885, 7.472], [-12.226, 4.322, 7.543], [-8.151, 4.322, 7.543], [-4.076, 4.322, 7.543], [-0.001, 4.322, 7.543], [-10.188, 4.322, 9.581], [-6.113, 4.322, 9.581], [-2.038, 4.322, 9.581], [-14.264, 4.322, 9.581], [-12.226, 0.0, 9.581], [-8.151, 0.0, 9.581], [-4.075, 0.0, 9.581], [0.0, 0.0, 9.581], [-10.188, 1.441, 9.581], [-6.113, 1.441, 9.581], [-2.038, 1.441, 9.581], [-14.264, 1.441, 9.581], [-12.19, 1.433, 11.658], [-8.143, 1.437, 11.656], [-4.079, 1.435, 11.656], [-16.333, 1.432, 11.657], [-10.194, 2.88, 11.607], [-6.112, 2.88, 11.604], [-2.03, 2.88, 11.607], [-14.263, 2.881, 11.657], [-12.191, 4.328, 11.662], [-8.142, 4.325, 11.66], [-4.082, 4.323, 11.659], [-16.333, 4.326, 11.66], [-10.147, 4.313, 13.758], [-6.11, 4.316, 13.742], [-2.069, 4.308, 13.758], [-14.259, 4.38, 13.648], [-12.272, 5.763, 13.615], [-8.141, 5.766, 13.597], [-4.079, 5.761, 13.596], [0.05, 5.759, 13.614], [-10.157, 1.44, 13.748], [-6.108, 1.439, 13.724], [-2.06, 1.434, 13.744], [-14.262, 1.376, 13.62], [-7.71, 5.773, 17.127], [-6.108, 8.663, 15.802], [-10.939, 5.62, 17.112], [-9.703, 8.639, 15.719], [-14.248, 5.468, 16.954], [-12.652, 8.404, 16.866], [-17.54, 5.581, 17.12], [-15.861, 8.374, 16.885], [-4.461, 5.729, 17.136], [-18.805, 8.614, 15.714], [-6.1, 4.551, 19.576], [-4.482, 7.569, 19.542], [-9.354, 4.53, 19.603], [-7.724, 7.569, 19.559], [-12.624, 4.503, 19.635], [-10.947, 7.49, 19.59], [-15.858, 4.49, 19.643], [-14.245, 7.394, 19.61], [-19.136, 4.512, 19.614], [-17.556, 7.47, 19.594], [-6.1, 6.188, 22.272], [-4.47, 9.07, 22.272], [-9.36, 6.188, 22.272], [-7.73, 9.07, 22.272], [-12.621, 6.188, 22.272], [-10.991, 9.07, 22.272], [-15.881, 6.188, 22.272], [-14.251, 9.07, 22.272], [-19.141, 6.188, 22.272], [-17.511, 9.07, 22.272], [-7.73, 5.041, 24.971], [-6.1, 7.922, 24.971], [-10.991, 5.041, 24.971], [-9.36, 7.922, 24.971], [-14.251, 5.041, 24.971], [-12.621, 7.922, 24.971], [-17.511, 5.041, 24.971], [-15.881, 7.922, 24.971], [-4.47, 5.041, 24.971], [-19.141, 7.922, 24.971]]}, "structure_relaxed_by_DFT": {"cell_angstrom": [[0.0, 5.763, 0.0], [-16.301, 0.0, 0.0], [0.0, 0.0, 30.471]], "elements": ["F", "F", "F", "F", "Sr", "Sr", "Sr", "Sr", "F", "F", "F", "F", "F", "F", "F", "F", "Sr", "Sr", "Sr", "Sr", "F", "F", "F", "F", "F", "F", "F", "F", "Sr", "Sr", "Sr", "Sr", "F", "F", "F", "F", "F", "F", "F", "F", "Sr", "Sr", "Sr", "Sr", "F", "F", "F", "F", "F", "F", "F", "F", "Sr", "Sr", "Sr", "Sr", "F", "F", "F", "F", "In", "In", "In", "In", "In", "In", "In", "In", "In", "In", "In", "In", "In", "In", "In", "In", "In", "In", "In", "In", "In", "In", "In", "In", "In", "In", "In", "In", "In", "In", "In", "In", "In", "In", "In", "In", "In", "In", "In", "In"], "positions_angstrom": [[-10.188, 4.409, 5.5], [-6.113, 4.409, 5.5], [-2.037, 4.409, 5.5], [-14.263, 4.409, 5.5], [-12.226, 0.003, 5.627], [-8.151, 0.003, 5.627], [-4.076, 0.003, 5.627], [-0.001, 0.003, 5.627], [-10.187, 1.361, 5.502], [-6.112, 1.361, 5.502], [-2.037, 1.361, 5.502], [-14.263, 1.361, 5.502], [-12.226, 1.444, 7.546], [-8.151, 1.444, 7.546], [-4.076, 1.444, 7.546], [-0.001, 1.444, 7.546], [-10.191, 2.885, 7.472], [-6.116, 2.885, 7.472], [-2.04, 2.885, 7.472], [-14.266, 2.885, 7.472], [-12.226, 4.322, 7.543], [-8.151, 4.322, 7.543], [-4.076, 4.322, 7.543], [-0.001, 4.322, 7.543], [-10.188, 4.322, 9.581], [-6.113, 4.322, 9.581], [-2.038, 4.322, 9.581], [-14.264, 4.322, 9.581], [-12.226, 0.0, 9.581], [-8.151, 0.0, 9.581], [-4.075, 0.0, 9.581], [0.0, 0.0, 9.581], [-10.188, 1.441, 9.581], [-6.113, 1.441, 9.581], [-2.038, 1.441, 9.581], [-14.264, 1.441, 9.581], [-12.202, 1.427, 11.627], [-8.148, 1.429, 11.624], [-4.077, 1.429, 11.625], [-16.326, 1.427, 11.628], [-10.194, 2.874, 11.64], [-6.113, 2.872, 11.634], [-2.032, 2.875, 11.64], [-14.263, 2.873, 11.67], [-12.199, 4.323, 11.626], [-8.144, 4.32, 11.622], [-4.082, 4.32, 11.622], [-16.328, 4.323, 11.626], [-10.154, 4.311, 13.702], [-6.113, 4.315, 13.686], [-2.072, 4.313, 13.7], [-14.264, 4.384, 13.593], [-12.257, 5.75, 13.607], [-8.146, 5.748, 13.585], [-4.081, 5.748, 13.585], [0.032, 5.75, 13.607], [-10.168, 1.401, 13.676], [-6.113, 1.394, 13.649], [-2.059, 1.406, 13.682], [-14.263, 1.355, 13.588], [-7.715, 5.713, 17.059], [-6.108, 8.638, 15.927], [-10.928, 5.578, 17.006], [-9.599, 8.591, 15.832], [-14.251, 5.483, 16.902], [-12.653, 8.406, 16.747], [-17.568, 5.566, 17.009], [-15.861, 8.402, 16.744], [-4.471, 5.703, 17.061], [-18.92, 8.578, 15.829], [-6.096, 4.426, 19.507], [-4.479, 7.457, 19.51], [-9.351, 4.414, 19.521], [-7.714, 7.462, 19.509], [-12.615, 4.413, 19.536], [-10.931, 7.396, 19.499], [-15.875, 4.409, 19.538], [-14.247, 7.318, 19.515], [-19.142, 4.407, 19.525], [-17.562, 7.39, 19.499], [-6.099, 6.271, 22.196], [-4.468, 9.152, 22.196], [-9.359, 6.271, 22.196], [-7.729, 9.152, 22.196], [-12.619, 6.271, 22.196], [-10.989, 9.152, 22.196], [-15.879, 6.271, 22.196], [-14.249, 9.152, 22.196], [-19.14, 6.271, 22.196], [-17.509, 9.152, 22.196], [-7.729, 5.124, 24.895], [-6.099, 8.005, 24.895], [-10.989, 5.124, 24.895], [-9.359, 8.005, 24.895], [-14.249, 5.124, 24.895], [-12.619, 8.005, 24.895], [-17.509, 5.124, 24.895], [-15.879, 8.005, 24.895], [-4.468, 5.124, 24.895], [-19.14, 8.005, 24.895]]}, "run_times": ["search of a film's placings with PET-MAD (100 atoms): 74 s on 16 vCPUs (AMD EPYC).", "r²SCAN+rVV10 relaxation of a slab, 5 runs (40 to 100 atoms): 53 to 480 s each on 16 vCPUs (AMD EPYC, Intel Xeon).", "r²SCAN+rVV10 levels of a slab (100 atoms): 103 s on 16 vCPUs (AMD EPYC)."]}